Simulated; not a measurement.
{"material": "amorphous SiO₂/largely crystalline HfO₂ with an oxide layer of 50% Ce and 50% In", "family": "dipole layers between amorphous silica and largely crystalline hafnia", "design": {"dopant": "Ce", "codopant": "In", "share": 50}, "added_cations_1e14_per_cm2": {"Ce": 3.63, "In": 3.63}, "method": "Learned potentials made this structure. NEP89 quenched the two films, and PET-MAD relaxed them, and then, with every mass set to 25 u, melted the middle of the stack at 5000 K, held it at 3200 K for 4.5 ps, cooled it to 1400 K in 9 ps and then to 100 K, and relaxed it. r²SCAN at 500 eV (PAW, Γ point, dipole correction) then relaxed it for up to 12 steps, towards 0.12 eV/Å. Atoms tagged 0 stayed where the potentials put them, and those tagged 2 moved as one body. The undoped stacks' and crystalline oxides' values were calculated beforehand in the DFT code, with the same PAW files. A threshold shift is the vacuum step of a blank, which is the same stack with a layer of HfO₂, less this stack's.", "check_against_measurements": "This method missed its check: for six elements, differences between mean shifts were 0.32 V off, where 0.25 was allowed and predicting no change gives 0.44. That supports a large change's direction, and not its size. The other quantities are unchecked. No measured shift was compared for Ce. No measured shift was compared for In.", "limits": "There is no silicon channel, gate metal or fixed charge, and the layer was put at the interface by hand. The potentials have no explicit long-range electrostatics. PET-MAD's energies favour large dipoles more than r²SCAN's do, so it probably exaggerates differences between layers. The slab's free faces can set its gap. The melt's height is fixed by an assumed volume for each oxide, which the added thickness mostly repeats.", "note": "This is one small glass. Its step scatters from glass to glass by 0.6 to 1.2 V, depending on the layer, so only the mean of many is a prediction. A state's shares are as the DFT code divides it among the atoms, and another division would give other shares.", "zero_of_the_shifts": "The blank only adds HfO₂ to HfO₂, which should shift nothing, yet its vacuum step lies 0.26 ± 0.05 V from that of the stack with no layer, for an unknown cause. So the zero of these shifts is unsure by about that much, and those from the blank were mostly more negative than the measured ones.", "threshold_shift_of_all_cells_V": {"mean": -0.339, "standard_error": 0.061, "cells": 121, "mean_from_the_stack_with_no_layer": -0.083}, "left_out_of_the_mean_because": "the gap was under 0.2 eV", "r2SCAN": {"vacuum_step_hafnia_less_silica_eV": -0.451, "slab_gap_eV": 0.13, "highest_filled_state_shares": {"Si": 0.0, "O": 0.94, "Hf": 0.04, "Ce": 0.01, "In": 0.01}, "lowest_empty_state_shares": {"Si": 0.0, "O": 0.03, "Hf": 0.0, "Ce": 0.97, "In": 0.0}, "threshold_shift_V": -0.4, "largest_force_left_eV_per_angstrom": 0.083, "dopants": {"Ce": {"effective_coordination_number": 4.57, "oxygen_bond_angstrom": 2.214, "share_of_its_oxygens_on_Si": 0.33, "share_of_its_oxygens_on_Hf": 0.61}, "In": {"effective_coordination_number": 4.53, "oxygen_bond_angstrom": 2.116, "share_of_its_oxygens_on_Si": 0.29, "share_of_its_oxygens_on_Hf": 0.76}}, "Si_O_Si_bridges": 42, "oxygens_on_one_Si": 12, "O_O_bonds": 0}, "structure_from_the_learned_potentials": {"cell_angstrom": [10.5, 10.5, 29.0], "elements": "Si O Si O O O O O O Si O O O O Si Si O Si O Si O O O O Si O Si Si O O Si O O Si Si Si O O O Si O Si O O O Si Si Si Si O O O O O O O O O O O Si Si O O Si O O Si O O O O O O O Hf Hf O O Hf O O O Hf O O Hf O Hf O O Hf O Hf O O Hf Hf O O Hf O O Hf O O O O Hf Hf Hf O O O O O Hf O Hf O O O O O O O O Hf Hf O O O Hf Hf Hf O O O O O O Hf Hf O O O O Ce In O O O O O Ce O Ce In Ce O O O In O In O", "tags": "0001010000110101000111100111100111110110010100100001100100011101111000111121211111212121212121111122121121212222111221222221121112212212122212221111111111111111111111", "positions_angstrom": [[9.522, 5.212, 6.374], [1.116, 10.161, 7.585], [8.882, 2.516, 6.368], [1.95, 9.352, 11.739], [2.77, 6.05, 5.542], [8.698, 1.176, 10.462], [8.828, 3.955, 5.591], [6.67, 3.954, 8.94], [2.35, 8.626, 5.66], [1.227, 9.735, 5.995], [10.334, 8.438, 14.296], [8.359, 2.606, 12.748], [7.623, 1.512, 6.101], [4.578, 8.336, 10.002], [9.323, 7.994, 6.314], [3.408, 4.38, 9.113], [2.025, 3.406, 5.28], [4.542, 7.228, 8.825], [2.175, 1.933, 7.33], [2.803, 0.209, 11.163], [8.431, 7.578, 12.593], [0.758, 1.892, 9.444], [2.118, 1.635, 11.594], [5.944, 7.46, 8.006], [6.15, 8.318, 6.626], [4.213, 0.173, 11.894], [7.787, 7.731, 11.085], [10.244, 7.97, 9.393], [2.741, 0.23, 9.517], [8.635, 5.38, 7.742], [1.447, 2.0, 5.873], [5.522, 8.413, 12.744], [6.47, 2.322, 10.84], [9.145, 4.464, 15.772], [8.071, 2.492, 11.188], [1.353, 2.769, 10.715], [1.71, 0.561, 5.152], [4.295, 3.07, 9.446], [9.785, 5.419, 14.558], [3.375, 7.465, 6.11], [9.518, 6.581, 5.532], [8.746, 8.58, 13.886], [7.717, 8.217, 6.206], [4.258, 5.739, 9.434], [3.365, 7.484, 7.736], [2.111, 4.739, 6.256], [1.936, 7.707, 11.432], [8.258, 4.146, 8.717], [6.875, 0.624, 7.267], [3.033, 4.495, 7.551], [9.944, 7.774, 7.82], [6.398, 6.873, 11.015], [0.393, 3.524, 11.77], [5.924, 9.937, 6.719], [8.842, 2.826, 7.966], [9.976, 9.532, 9.746], [4.935, 7.755, 5.655], [0.576, 4.932, 6.754], [10.242, 9.147, 5.626], [1.239, 7.584, 9.906], [8.538, 10.281, 9.694], [5.833, 2.664, 9.39], [5.98, 1.523, 8.259], [9.077, 7.079, 10.23], [4.953, 7.674, 11.462], [8.672, 3.894, 10.342], [7.555, 9.233, 10.496], [1.67, 0.915, 8.483], [10.326, 1.927, 5.996], [8.086, 10.448, 8.112], [2.131, 4.078, 10.062], [3.426, 7.087, 11.747], [9.982, 5.058, 17.066], [0.922, 6.781, 12.291], [1.334, 4.848, 23.843], [0.878, 1.964, 15.972], [8.339, 6.293, 22.313], [8.551, 3.122, 18.955], [6.472, 7.198, 17.607], [9.96, 8.054, 19.582], [2.1, 3.445, 15.89], [0.241, 0.987, 14.249], [6.582, 2.458, 21.837], [8.96, 1.128, 18.269], [1.328, 2.405, 23.78], [8.534, 6.347, 20.202], [3.083, 3.7, 23.42], [3.279, 9.215, 17.875], [6.584, 3.707, 23.424], [1.637, 1.154, 20.198], [4.837, 10.099, 23.84], [3.352, 7.87, 19.614], [10.081, 7.7, 21.822], [1.593, 10.48, 18.48], [5.82, 2.821, 17.663], [1.469, 8.752, 19.658], [7.481, 8.791, 17.003], [2.998, 2.644, 19.692], [6.587, 10.427, 22.026], [8.34, 10.105, 23.838], [6.367, 3.095, 19.639], [3.087, 5.171, 22.028], [9.532, 2.904, 15.5], [6.482, 10.166, 19.885], [10.084, 10.426, 22.016], [6.84, 0.123, 17.955], [3.082, 2.45, 21.832], [7.578, 4.629, 15.753], [4.837, 1.042, 22.318], [10.087, 8.954, 23.406], [1.335, 1.039, 22.305], [10.076, 2.454, 21.826], [1.876, 6.915, 16.067], [10.058, 10.094, 18.904], [8.285, 10.05, 13.456], [8.335, 2.412, 23.789], [4.837, 6.29, 22.316], [4.601, 3.726, 20.036], [3.089, 8.953, 23.41], [6.597, 7.706, 21.831], [3.091, 7.699, 21.827], [3.089, 10.423, 22.019], [4.831, 4.851, 23.848], [7.844, 8.67, 19.405], [5.526, 9.177, 16.05], [1.337, 7.657, 23.775], [5.083, 1.139, 20.135], [3.764, 7.855, 16.368], [8.499, 1.274, 14.49], [8.347, 7.662, 23.788], [6.586, 5.178, 22.034], [3.823, 0.927, 15.107], [8.335, 1.046, 22.311], [1.336, 6.285, 22.309], [6.587, 6.914, 19.623], [4.83, 2.408, 23.793], [3.32, 6.635, 18.153], [4.842, 7.658, 23.786], [8.336, 4.856, 23.844], [10.086, 5.172, 22.024], [4.763, 6.416, 20.324], [6.592, 8.955, 23.416], [10.083, 3.702, 23.416], [1.338, 10.099, 23.83], [5.184, 8.717, 19.652], [8.032, 0.987, 20.182], [0.685, 6.314, 19.884], [9.954, 5.277, 12.332], [1.439, 9.797, 14.456], [8.764, 0.374, 16.354], [3.112, 1.484, 18.059], [4.409, 5.832, 16.04], [8.036, 8.024, 15.223], [6.658, 4.981, 18.956], [5.102, 10.202, 13.859], [3.228, 8.824, 14.623], [4.93, 1.006, 16.851], [2.533, 5.077, 16.979], [10.156, 4.501, 19.354], [0.26, 1.92, 17.891], [1.833, 4.046, 18.894], [9.416, 7.843, 17.591], [10.368, 7.04, 15.963], [1.346, 0.006, 16.453], [6.042, 5.039, 16.959], [6.52, 1.164, 14.876]]}, "structure_after_r2SCAN": {"cell_angstrom": [10.5, 10.5, 29.0], "elements": "Si O Si O O O O O O Si O O O O Si Si O Si O Si O O O O Si O Si Si O O Si O O Si Si Si O O O Si O Si O O O Si Si Si Si O O O O O O O O O O O Si Si O O Si O O Si O O O O O O O Hf Hf O O Hf O O O Hf O O Hf O Hf O O Hf O Hf O O Hf Hf O O Hf O O Hf O O O O Hf Hf Hf O O O O O Hf O Hf O O O O O O O O Hf Hf O O O Hf Hf Hf O O O O O O Hf Hf O O O O Ce In O O O O O Ce O Ce In Ce O O O In O In O", "tags": "0001010000110101000111100111100111110110010100100001100100011101111000111121211111212121212121111122121121212222111221222221121112212212122212221111111111111111111111", "positions_angstrom": [[9.522, 5.212, 6.374], [1.116, 10.161, 7.585], [8.882, 2.516, 6.368], [1.948, 9.398, 11.661], [2.77, 6.05, 5.542], [8.697, 1.211, 10.479], [8.828, 3.955, 5.591], [6.67, 3.954, 8.94], [2.35, 8.626, 5.66], [1.227, 9.735, 5.995], [10.197, 8.808, 14.109], [8.338, 2.861, 12.676], [7.623, 1.512, 6.101], [4.538, 8.346, 9.99], [9.323, 7.994, 6.314], [3.41, 4.385, 9.11], [2.025, 3.406, 5.28], [4.542, 7.228, 8.825], [2.175, 1.933, 7.33], [2.807, 0.234, 11.095], [8.352, 7.776, 12.539], [0.746, 1.893, 9.434], [2.086, 1.632, 11.576], [5.944, 7.46, 8.006], [6.15, 8.318, 6.626], [4.261, 0.26, 11.704], [7.708, 7.799, 11.045], [10.198, 7.982, 9.4], [2.767, 0.253, 9.464], [8.635, 5.38, 7.742], [1.447, 2.0, 5.873], [5.428, 8.512, 12.738], [6.468, 2.342, 10.831], [8.896, 4.807, 15.623], [8.063, 2.558, 11.143], [1.342, 2.782, 10.699], [1.71, 0.561, 5.152], [4.289, 3.072, 9.435], [9.588, 5.649, 14.342], [3.375, 7.465, 6.11], [9.518, 6.581, 5.532], [8.598, 8.87, 13.754], [7.717, 8.217, 6.206], [4.259, 5.738, 9.432], [3.365, 7.484, 7.736], [2.111, 4.739, 6.256], [1.898, 7.749, 11.43], [8.258, 4.146, 8.717], [6.875, 0.624, 7.267], [3.033, 4.495, 7.551], [9.944, 7.774, 7.82], [6.34, 6.914, 11.024], [0.39, 3.586, 11.734], [5.924, 9.937, 6.719], [8.842, 2.826, 7.966], [9.944, 9.543, 9.765], [4.935, 7.755, 5.655], [0.576, 4.932, 6.754], [10.242, 9.147, 5.626], [1.182, 7.568, 9.917], [8.518, 10.317, 9.694], [5.822, 2.666, 9.382], [5.98, 1.523, 8.259], [9.008, 7.104, 10.221], [4.898, 7.725, 11.478], [8.696, 3.934, 10.309], [7.481, 9.285, 10.43], [1.67, 0.915, 8.483], [10.326, 1.927, 5.996], [8.086, 10.448, 8.112], [2.123, 4.081, 10.043], [3.373, 7.109, 11.739], [9.716, 5.513, 16.856], [0.852, 6.855, 12.303], [1.075, 5.446, 23.61], [0.72, 2.396, 15.765], [8.08, 6.891, 22.08], [8.371, 3.63, 18.692], [6.22, 7.68, 17.386], [9.732, 8.617, 19.402], [1.822, 3.965, 15.597], [0.036, 1.358, 14.087], [6.323, 3.056, 21.604], [8.713, 1.623, 18.067], [1.068, 3.003, 23.547], [8.306, 6.919, 19.978], [2.824, 4.299, 23.186], [3.06, 9.689, 17.654], [6.325, 4.306, 23.19], [1.386, 1.716, 19.963], [4.578, 10.697, 23.606], [3.106, 8.387, 19.378], [9.822, 8.298, 21.589], [1.35, 10.997, 18.277], [5.592, 3.336, 17.424], [1.23, 9.278, 19.444], [7.322, 9.291, 16.855], [2.757, 3.175, 19.442], [6.328, 11.026, 21.793], [8.081, 10.703, 23.604], [6.117, 3.625, 19.41], [2.828, 5.77, 21.794], [9.267, 3.226, 15.435], [6.206, 10.71, 19.665], [9.824, 11.025, 21.783], [6.595, 0.669, 17.738], [2.823, 3.048, 21.598], [7.341, 5.024, 15.535], [4.578, 1.64, 22.084], [9.828, 9.552, 23.172], [1.076, 1.637, 22.072], [9.816, 3.052, 21.592], [1.648, 7.366, 15.86], [9.806, 10.621, 18.755], [8.046, 10.319, 13.33], [8.076, 3.01, 23.556], [4.578, 6.888, 22.083], [4.352, 4.281, 19.742], [2.829, 9.551, 23.176], [6.338, 8.304, 21.598], [2.831, 8.297, 21.594], [2.83, 11.022, 21.786], [4.572, 5.449, 23.614], [7.581, 9.213, 19.126], [5.362, 9.614, 15.845], [1.077, 8.255, 23.542], [4.816, 1.696, 19.892], [3.586, 8.286, 16.189], [8.338, 1.542, 14.384], [8.087, 8.26, 23.555], [6.327, 5.776, 21.801], [3.645, 1.292, 14.842], [8.076, 1.644, 22.078], [1.077, 6.883, 22.076], [6.341, 7.438, 19.396], [4.571, 3.006, 23.56], [3.092, 7.108, 17.946], [4.583, 8.256, 23.553], [8.077, 5.454, 23.611], [9.826, 5.77, 21.79], [4.525, 6.963, 20.089], [6.333, 9.553, 23.182], [9.823, 4.3, 23.182], [1.079, 10.697, 23.597], [4.934, 9.26, 19.396], [7.764, 1.555, 19.944], [0.483, 6.85, 19.72], [9.906, 5.337, 12.269], [1.289, 10.18, 14.302], [8.544, 0.604, 16.206], [2.854, 2.025, 17.786], [4.188, 6.285, 15.829], [7.937, 8.33, 15.125], [6.49, 5.495, 18.761], [5.046, 10.445, 13.721], [3.078, 9.206, 14.426], [4.685, 1.516, 16.588], [2.306, 5.538, 16.771], [9.887, 5.071, 19.209], [0.05, 2.31, 17.636], [1.546, 4.55, 18.656], [9.243, 8.307, 17.446], [10.135, 7.446, 15.815], [1.178, 0.438, 16.249], [5.83, 5.528, 16.759], [6.364, 1.543, 14.708]]}, "run_times": ["melt and quench of 2 cells with the learned potential PET-MAD, 64 runs (166 atoms): 2,064 to 6,425 s each on 4 vCPUs (AMD EPYC, Intel Xeon).", "r²SCAN relaxation, 127 runs (166 atoms): 439 to 4,465 s each on 16 vCPUs (AMD EPYC, Intel Xeon).", "HSE06 single point, 4 runs (166 atoms): 802 to 1,595 s each on 16 vCPUs (AMD EPYC, Intel Xeon).", "r²SCAN relaxation, with no result as it passed its time limit: 21,604 s on 16 vCPUs (AMD EPYC)."]}